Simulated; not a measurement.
{"formula": "NaBiMn2Cl8", "space_group": "P2/m", "property": "relaxed structure and formation energy", "method": {"name": "r²SCAN+U+rVV10 (U = 1.7 eV on Mn)", "program": "dft", "known_error": "On oxides and halides with a U in our tests, it missed measured formation enthalpies by 0.03 eV per atom and volumes by 2% on average. Its competing phases and elements may have used any of our builds. Put on one zero, their energies agreed within 0.13 meV per atom in nine of ten, but about one magnetic run in fifty ended in another state."}, "notes": ["A learned potential took the relaxation's first steps, and DFT finished it. No distortion of lower symmetry was looked for, except any that an order of spins or orbitals brings, so the crystal may be unstable against one.", "The values with spin–orbit coupling rest on a further run, with no atom moved and the spins started along c. All the others leave it out. In our tests on four compounds of Pb, formation energies lay 0.12 eV per atom below measured enthalpies on average without the coupling, and 0.03 below with it.", "The hull is built from a list of measured and predicted phases of these elements, in the same method. Most of those were relaxed by a learned potential and then loosely by DFT, which in a few left the potential's cell as it was.", "The energies of the metals with a U, and of O₂, F₂ and Cl₂, each have a shift that is fitted to measured formation enthalpies.", "A label such as Cl1 counts that element's sites, in the structure's order.", "The formation energy is relative to bcc Na, rhombohedral Bi, Mn's fitted energy and Cl₂'s fitted energy.", "Our list of phases has no other structure of this formula, so none was compared.", "Its gap is called direct or indirect in the zone of the magnetic cell, which is twice as large as the crystal's primitive cell and folds its bands.", "In our tests on five chlorides and bromides, the gap in r²SCAN with a U was up to 1.5 eV too narrow.", "With spin–orbit coupling a gap in r²SCAN+U+rVV10 is usually too narrow, so it needn't be nearer the real one than the gap without.", "r²SCAN+U+rVV10 can choose the wrong magnetic order, or give one to a crystal that really has none."], "structure": {"cell": {"a": 5.985, "b": 7.779, "c": 6.333, "beta": 90.22}, "sites": [["Na", "1a", 0, 0, 0], ["Bi", "1b", 0, 0.5, 0], ["Mn", "2l", 0.5, 0.2359, 0.5], ["Cl", "2m", 0.2709, 0, 0.6524], ["Cl", "2n", 0.2708, 0.5, 0.648], ["Cl", "4o", 0.2562, 0.2509, 0.1719]], "relaxed_in": "r²SCAN+U+rVV10 (U = 1.7 eV on Mn)", "before_relaxation": {"source": "a calculated one from the Alexandria database", "space_group": "P2/m", "cell": {"a": 6.139, "b": 7.889, "c": 6.395, "beta": 90.46}, "sites": [["Na", "1a", 0, 0, 0], ["Bi", "1b", 0, 0.5, 0], ["Mn", "2l", 0.5, 0.236, 0.5], ["Cl", "2m", 0.2892, 0, 0.6584], ["Cl", "2n", 0.2854, 0.5, 0.6608], ["Cl", "4o", 0.2435, 0.2534, 0.1863]]}}, "values": {"formation_energy_eV_per_atom": -1.525, "energy_above_hull_meV_per_atom": 25, "band_gap_eV": 3.36, "gap_is_direct": false, "least_direct_gap_eV": 3.43, "density_g_per_cm3": 3.52, "volume_Å3_per_atom": 24.57, "magnetic_order": "antiferromagnetic", "kind_of_order_is_decided_in_this_method": true, "net_moment_μB_per_formula_unit": 0.0, "formation_energy_with_spin_orbit_eV_per_atom": -1.488, "band_gap_with_spin_orbit_eV": 2.49, "dimensions_of_bonding": 3, "is_polar": false, "nearest_neighbours_Å": {"Mn–Cl": 2.49, "Bi–Cl": 2.7, "Na–Cl": 2.71}, "neighbours": {"Na": "6 Cl (4 at 2.71 and 2 at 2.74 Å) [NaCl₆ octahedron]", "Bi": "6 Cl (4 at 2.70 and 2 at 2.76 Å) [BiCl₆ octahedron]", "Mn": "6 Cl (2 at 2.49, 2 at 2.54 and 2 at 2.64 Å) [MnCl₆ octahedron, angles 78 to 99°]", "Cl1": "2 Mn at 2.49 Å (95° apart) and 1 Na at 2.74 Å", "Cl2": "2 Mn at 2.64 Å and 1 Bi at 2.76 Å", "Cl3": "1 Mn at 2.54 Å, 1 Bi at 2.70 Å and 1 Na at 2.71 Å"}, "shortest_distances_of_other_pairs_Å": {"Mn–Mn": 3.67, "Na–Bi": 3.89}, "lowest_mixture_of_other_formulas": [{"formula": "NaBiMnCl6", "space_group": "P-31c", "share_of_atoms": 0.75, "formation_energy_eV_per_atom": -1.521, "structure_is_from": "Alexandria"}, {"formula": "MnCl2", "space_group": "R-3m", "share_of_atoms": 0.25, "formation_energy_eV_per_atom": -1.635, "structure_is_from": "the Materials Project"}], "energy_above_that_mixture_meV_per_atom": 25}, "notes_on_the_results": {"notes": ["Through its 6 Cl, Na shares edges with 2 Bi, and corners with 8 Mn. Through its 6 Cl, Bi shares edges with 2 Na, and corners with 8 Mn. Through its 6 Cl, Mn shares edges with 2 Mn, and corners with 4 Na and 4 Bi.", "Occupations of the d shells' natural orbitals, out of 1 for each spin, with U = 1.7 eV on Mn: Mn, majority 1.00 × 3, 0.99 × 2 and minority 0.09 × 2, 0.03, 0.02 × 2."]}, "run_times": {"relaxation_and_ground_state": ["The learned potential PET-OMat, first guess at the structure, which DFT may not use (12 atoms): 11 s on 4 vCPUs (Intel Xeon).", "r²SCAN+U+rVV10 single point, 5 runs (12 atoms, spin-polarised): from 11 s (24 k-points, light settings) to 25 s (36 k-points) on 4 vCPUs (Intel Xeon), summing to 72 s.", "r²SCAN+U+rVV10 single point, 17 runs (spin-polarised): from 8 s (24 atoms, 12 k-points, light settings) to 33 s (24 atoms, 80 k-points) on 16 vCPUs (Intel Xeon), summing to 3.9 min.", "r²SCAN+U+rVV10 relaxation (12 atoms, 36 k-points, spin-polarised, 5 steps): 27 s on 16 vCPUs (Intel Xeon).", "r²SCAN+U+rVV10 single point with band energies, 3 runs (24 atoms, spin-polarised): from 19 s (12 k-points, bands at 11 k-points) to 69 s (80 k-points, bands at 57 k-points) on 16 vCPUs (Intel Xeon), summing to 2.4 min.", "r²SCAN+U+rVV10+SOC single point with band energies, 2 runs (24 atoms, 12 k-points): 46 s (bands at 11 k-points) and 52 s (with a search for the band edges over many further k-points) on 16 vCPUs (Intel Xeon).", "Together these used 2.3 vCPU-hours."]}}